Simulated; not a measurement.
{"formula": "Cu2MnTe4", "space_group": "Imma", "property": "magnetocrystalline anisotropy and orbital moments", "method": {"name": "r²SCAN with spin–orbit coupling, in the projected form, by second variation, summed by tetrahedra, without the spins' canting", "program": "dft", "known_error": "On 20 ferromagnetic metals in our tests, given their measured structures and orders, it had the measured easy direction for 16 and the anisotropy constant within a factor of two for 10, but another order can reverse its sign. r²SCAN has no unique form for spins that can tilt. On 60 random magnets with small cells, in the DFT code but with smearing, older PAW data and coarser k-meshes, the spin–orbit part in its multicollinear form, which we trust less, differed from the projected form's by a median of 21%, and had the other sign for 6."}, "notes": ["The anisotropy field is 2K/M, the magnetic hardness is √(K/μ₀M²), and the bound on the energy product is for a coercivity as large as that field.", "The anisotropy is for 0 K, and includes the dipolar energy. We haven't tested the orbital moments against measurements.", "An element's sites are numbered as they come in the structure.", "The remaining notes are on the crystal's structure and ground state.", "r²SCAN can give a metal moments that are too large, or that the real one lacks, and can choose the wrong order."], "structure": {"cell": {"a": 7.827, "b": 7.867, "c": 11.243}, "sites": [["Cu", "4a", 0, 0, 0], ["Cu", "4e", 0, 0.25, 0.6197], ["Mn", "4c", 0.25, 0.25, 0.25], ["Te", "8h", 0, 0.0097, 0.245], ["Te", "8i", 0.234, 0.25, 0.0082]], "relaxed_in": "r²SCAN", "starting_structure": "a calculated one from the Alexandria database"}, "values": {"anisotropy_constant_MJ_per_m3": 1.12, "anisotropy_energy_meV_per_magnetic_atom": 1.2, "easy_axis": "c", "hard_axis": "b", "direction_is_clear_of_the_k_point_error": true, "anisotropy_field_T": 13, "magnetic_hardness_parameter": 5.58, "bound_on_the_energy_product_kJ_per_m3": 9, "spin_magnetisation_T": 0.21, "orbital_moments_μB": {"spins along c": {"Cu1": 0.005, "Cu2": 0.004, "Mn": 0.046, "Te1": 0.03, "Te2": 0.001}, "spins along a": {"Cu1": 0.001, "Cu2": 0.002, "Mn": 0.046, "Te1": 0.019, "Te2": 0.02}}}, "ground_state": {"method": "r²SCAN", "program": "dft", "energy_above_hull_meV_per_atom": 61, "magnetic_order": "ferromagnetic"}, "notes_on_the_results": {"notes": ["Spin–orbit coupling is added to the collinear state by second variation. In r²SCAN the spin moments within atomic spheres are Cu2 −0.06, Mn 3.72, Te1 −0.10, Te2 −0.08 μB.", "The easiest direction is c. Spins along a cost 1.21 meV per magnetic atom more, and along b, the hardest, 2.29. The barrier between the first two is K = 1.12 MJ/m³, to within about 0.08 from the k-points and how they are summed.", "In meV per magnetic atom, the energy along a less that along c is made of +1.25 from spin–orbit coupling in second variation with smearing, +0.00 from removing the smearing and −0.03 from the dipolar fields between the atoms (without a sample's shape). Half the change in each element's spin–orbit energy is Cu +0.01, Mn +0.18, Te +0.93. That splits what two elements cause together equally between them, and would add up to the first part if second order were exact.", "Orbital moments are means over a site's atoms, projected on orthogonalised (Löwdin) atomic orbitals, in second variation, and positive where parallel to the atom's spin.", "The dipolar part is summed over the spin density of the run without spin–orbit coupling. It leaves out each atom's field on itself, taking an atom to be all the points that lie nearest to it.", "In its projected form, r²SCAN sees the spin density only along the direction that is being tested, so a tilt of the spins away from that direction has no exchange field. Symmetry lets the spins cant when they lie along some of these directions. The projected form leaves out the energy of that canting, which can exceed the whole anisotropy, and reverse its sign.", "The finest k-mesh has 3,375 points. The directions' energies are summed on it by tetrahedra, which have no smearing but converge more slowly with the k-mesh. The density, the spin and orbital moments and the elements' shares have a Gaussian smearing of 0.1 eV. The PAW data and the cutoff, of 528 eV, are the defaults of the DFT code."]}, "run_times": {"this_property": ["r²SCAN single point (14 atoms, 5×5×5 k-mesh, spin-polarised): 72 s on 8 vCPUs (Intel Xeon).", "NumPy and SciPy, dipolar sum over the spin density: 17 s on 8 vCPUs (Intel Xeon).", "r²SCAN single point with force-theorem magnetic anisotropy, continued from the converged state, 2 runs (14 atoms, 5×5×5 k-mesh, spin-polarised): 8.5 min (10×10×10 k-mesh for the non-self-consistent bands) and 19 min (15×15×15 k-mesh for the non-self-consistent bands) on 8 vCPUs (Intel Xeon).", "Together these used 3.9 vCPU-hours."]}}